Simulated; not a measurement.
{"formula": "SrCu2O3", "space_group": "Cmmm", "property": "core-level shift in X-ray photoemission", "of": {"line": "Cu 2p", "reference": "copper, in space group 225"}, "method": {"name": "r²SCAN without spin–orbit coupling, with a core electron lifted to the lowest empty level on one atom in a supercell of 96 atoms, and the valence electrons relaxed (ΔSCF). Our own script subtracts the reference crystal's result", "program": "VASP 6.6.1, with our DFT code and pydefect 0.10.1 for a charged supercell's images", "known_error": "Our only tests on magnets were ten lines of Fe, Co, Ni, NiO, Co₃Sn₂S₂, CuBi₂O₄ and VN (to which r²SCAN gives moments), of which divalent Cu's lay 1.9 eV below the measured one with the electron lifted as here, and the others from 0.7 below to 0.4 above, while in ionic oxides without moments most lines were about 1 eV too high."}, "notes": ["Counted from the valence band's top, as the known error's measurements of such crystals are too, a shift tells as much of that top as of the atom's charge. Counted from the Fermi level, as most spectra are, the line would lie higher by up to that top's real distance from the conduction band. The top is r²SCAN's, whose error differs between kinds of state, so a small shift between two crystals with unlike tops may be the functional's.", "A positive shift is a higher binding energy than the reference's. The initial-state part is from the level's depth in the ground state, and the screening part is positive where the hole is screened less well than in the reference. Satellites, vibrations and surfaces are left out.", "The reference was calculated at its measured structure.", "The remaining notes are on the crystal's structure and ground state.", "The measured crystal that matches it was made under high pressure, and may be only metastable at normal pressure.", "r²SCAN can choose the wrong magnetic order, or give one to a crystal that really has none."], "caution": "Some of these results are doubtful; see the notes after them.", "structure": {"cell": {"a": 3.92, "b": 11.526, "c": 3.504}, "sites": [["Sr", "2a", 0, 0, 0], ["Cu", "4j", 0, 0.3347, 0.5], ["O", "2c", 0.5, 0, 0.5], ["O", "4j", 0, 0.1703, 0.5]], "relaxed_in": "r²SCAN", "starting_structure": "a calculated one from the Materials Project"}, "values": {"binding_energy_from_the_valence_band_top_eV": 931.62, "binding_energy_shift_eV": -1.08, "initial_state_part_eV": -0.17, "screening_part_eV": -0.91, "counted_from": "the valence band's top", "reference_counted_from": "the Fermi level"}, "ground_state": {"method": "r²SCAN", "program": "our DFT code", "energy_above_hull_meV_per_atom": 8, "magnetic_order": "antiferromagnetic"}, "notes_on_the_results": {"notes": ["Divalent Cu's line probably comes out about 2 eV too low, so even the shift's sign may be wrong.", "The spins were started in the crystal's antiferromagnetic order. The reference, copper, is calculated with no moments allowed, so any shift includes what the moments themselves do. The calculated moment on Cu, if it is real, would split the line into a multiplet. That is left out, since the level is averaged over both spins, so a spectrum's tallest peak may lie elsewhere. The hole changes its atom's valence moment from 0.5 to 0.0 μB. A real line then has satellites, and this is the energy of its best screened part.", "In r²SCAN, whose gaps are usually too narrow, the hole pulls an empty level down to the valence band, and electrons fall into it. That makes the energy less sure than usual. With the core electron taken out, the supercell's charge then spreads through that band, and a point charge's correction for its periodic images doesn't apply. So the energy is a neutral supercell's, in which the core electron stays, and which has no such correction. That stands for photoemission with the lowered level filled, since taking an electron from the valence band's top, far from the hole, costs nothing on this scale. If a real hole pulls such a level down too, its line has satellites, and this is the energy of its best screened part.", "The level's depth is from the crystal's own cell, and the screening part from two runs of the supercell with the same settings, with the hole and without. There the hole's atom is a species of its own, and the others may have softer PAW files. The neutral supercell was run beside a charged one, and is taken since its energy is lower than that one's with the correction. Its valence band's top is placed by a further run of the crystal's own cell, with the other atoms' PAW files.", "The remaining notes are on the crystal's structure and ground state.", "The crystal's relaxation began in space group Pmmn with 12 atoms in the primitive cell, and ended within 0.03 Å of the higher symmetry of space group Cmmm.", "Without a U, the gap in r²SCAN of a compound with moments on an open d shell can be several times too narrow."]}, "run_times": {"this_property": ["Our DFT code, PBEsol+U DFPT permittivity and Born charges with their ground state (24 atoms, 100 k-points, 400-point k-mesh for the field's response in a reduced basis, spin-polarised): 12 min on 32 vCPUs (AMD EPYC).", "pydefect, image-charge correction: 3 s on 4 vCPUs (AMD EPYC).", "Its runs, timed or not, include those on its reference."]}}